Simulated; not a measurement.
{"formula": "K3Mn(AsO4)2", "space_group": "C2/m", "property": "effective masses", "method": {"name": "r²SCAN+U without spin–orbit coupling or phonons, as the bare bands' conductivity masses, averaged over each edge's carriers at 300 K", "program": "The DFT code and BoltzTraP2 26.3.1"}, "notes": ["A carrier's mass is the harmonic mean over directions.", "The distance to the next band is the least at one k-point, among the states within 0.1 eV of the edge.", "The moments are held in their order, which a real crystal may have lost at 300 K. Another order, even of nearly the same energy, can halve or double a heavy mass.", "Values are capped at 50 mₑ. A heavier mass is only rough, and the interpolation's noise can make it far too light.", "These masses can depend strongly on the U, and with the same U two codes differed by a quarter in one of our tests. Real carriers in such a crystal may hop as small polarons, which are left out.", "The remaining notes are on the crystal's structure and ground state.", "In our tests on oxides, the gap in r²SCAN with a U missed measured ones by 0.5 eV on average, and was about as often too wide as too narrow.", "r²SCAN+U can choose the wrong magnetic order, or give one to a crystal that really has none.", "With a U, an order of the d orbitals can distort a crystal far more than it really does."], "caution": "Some of these results are doubtful; see the notes after them.", "values": {"electron_mass_mₑ": 3.2, "electron_masses_by_direction_mₑ": {"along b": 1.1, "at 20° from [101]": "over 50", "at 8° from [10−1]": "over 50"}, "electron_density_of_states_mass_mₑ": 8.4, "effective_density_of_conduction_states_at_300_K_per_cm3": 6.1e+20, "distance_to_the_next_conduction_band_of_its_spin_eV": 2.4, "hole_mass_mₑ": 12, "hole_masses_by_direction_mₑ": {"along b": 4.8, "at 19° from [101]": 34, "at 8° from [10−1]": "over 50"}, "hole_density_of_states_mass_mₑ": 12, "effective_density_of_valence_states_at_300_K_per_cm3": 1.1e+21, "distance_to_the_next_valence_band_of_its_spin_eV": 0.33}, "structure": {"cell": {"a": 9.542, "b": 5.467, "c": 7.843, "beta": 91.16}, "sites": [["K", "2a", 0, 0, 0], ["K", "4i", 0.3036, 0, 0.7724], ["Mn", "2c", 0, 0, 0.5], ["As", "4i", 0.3548, 0, 0.3059], ["O", "4i", 0.225, 0, 0.4435], ["O", "4i", 0.296, 0, 0.1041], ["O", "8j", 0.0376, 0.247, 0.6762]], "relaxed_in": "r²SCAN+U (U = 1.7 eV on Mn)", "starting_structure": "a calculated one from the Alexandria database"}, "ground_state": {"method": "r²SCAN+U", "program": "dft", "energy_above_hull_meV_per_atom": 15, "magnetic_order": "antiferromagnetic"}, "notes_on_the_results": {"notes": ["Electrons: 1.08 mₑ along b, 62 at 20° from [101] and over 100000 at 8° from [10−1], with a harmonic mean of 3.18. Their density-of-states mass, with all bands and valleys, is 8.41 mₑ. At the edge's own wavevector, the next band of its spin lies 2.55 eV higher. Among the states within 0.1 eV of the edge, that vertical distance falls to about 2.40 eV.", "Holes: 4.79 mₑ along b, 34.0 at 19° from [101] and 490 at 8° from [10−1], with a harmonic mean of 12.5. Their density-of-states mass, with all bands and valleys, is 12.1 mₑ. At the edge's own wavevector, the next band of its spin lies 0.66 eV lower. Among the states within 0.1 eV of the edge, that vertical distance falls to about 0.33 eV.", "The gap of these bands, 1.52 eV, is well under HSE06's, 2.99, but HSE06 can overstate the gaps of such compounds, so either may be the nearer.", "The magnetic cell is twice as large as the crystal's primitive cell. That folds the bands, so the next band can be the same one, brought from another wavevector.", "The remaining notes are on the crystal's structure and ground state.", "The crystal's relaxation began in space group P-3m1 with 14 atoms in the primitive cell, and didn't keep that symmetry."], "on_the_method": {"known_error": "We have no test on magnets or on bands as narrow as its electrons' and holes', whose masses depend strongly on the functional and the U, and whose real carriers often hop as small polarons."}}, "run_times": {"this_property": ["r²SCAN+U single point with band energies, 6 runs (28 atoms, 96 k-points, spin-polarised): from 23 s (bands at 2 k-points) to 4.0 min (bands at 320 k-points) on 16 vCPUs (Intel Xeon), summing to 9.8 min.", "BoltzTraP2, band interpolation and Boltzmann transport (28 atoms, 8 bands, 482 irreducible k-points): 4 s on 4 vCPUs (AMD EPYC).", "Together these used 2.6 vCPU-hours."]}}